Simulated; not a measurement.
{"formula": "Ta2CrB2", "space_group": "P4/mbm", "property": "plasma frequency and Fermi velocity", "method": {"name": "r²SCAN", "program": "The DFT code and BoltzTraP2 26.3.1", "known_error": "In our tests on 28 metals, its plasma frequencies missed the measured ones by 13% in the median and were mostly too high, most of all in the magnets Fe and FeSn, at 1.7 and 2.6 times the measured."}, "notes": ["BoltzTraP2 interpolated the bands from 441 irreducible k-points. The sums over the Fermi surface are at 300 K, without spin–orbit coupling. The plasma frequency is Drude's, unscreened. All electrons are taken to have one mean free path λ, which isn't calculated. Correlations that make electrons heavier are left out."], "values": {"plasma_frequency_eV": 2.43, "rms_fermi_velocity_1e5_m_per_s": 2.97, "resistivity_times_mean_free_path_1e-16_ohm_m2": 29.1, "lowest_plasma_frequency_eV": 2.28, "highest_plasma_frequency_eV": 2.7, "resistivity_times_mean_free_path_along_best_axis_1e-16_ohm_m2": 22.3, "resistivity_times_mean_free_path_along_worst_axis_1e-16_ohm_m2": 34.4}, "structure": {"cell": {"a": 5.916, "c": 3.223}, "sites": [["Ta", "4g", 0.1808, 0.6808, 0], ["Cr", "2b", 0, 0, 0.5], ["B", "4h", 0.3889, 0.8889, 0.5]], "relaxed_in": "r²SCAN", "starting_structure": "a calculated one from the Materials Project"}, "ground_state": {"method": "r²SCAN", "program": "dft", "energy_above_hull_meV_per_atom": 0, "magnetic_order": "none"}, "notes_on_the_results": {"notes": ["The plasma frequency is 2.28 eV in the ab plane and 2.70 along c, with a root mean square of 2.43.", "The resistivity times λ is 34.4 × 10⁻¹⁶ Ω m² in the ab plane and 22.3 along c, with a harmonic mean of 29.1."]}, "run_times": {"this_property": ["r²SCAN single point with band energies (10 atoms, 384 k-points, bands at 80 k-points): 20 s on 4 vCPUs (AMD EPYC).", "r²SCAN single point with band energies, 4 runs (10 atoms, 384 k-points): from 6 s (bands at 190 k-points) to 12 s (bands at 320 k-points) on 16 vCPUs, summing to 37 s.", "BoltzTraP2, band interpolation and Boltzmann transport, 3 runs (10 atoms, 5 bands): from 2 s (80 irreducible k-points) to 3 s (441 irreducible k-points) on 4 vCPUs (AMD EPYC), summing to 7 s.", "Together these used 12 vCPU-minutes."]}}